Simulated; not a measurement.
{"formula": "Rb2AuBr2Cl2", "space_group": "P-1", "property": "band gap", "method": {"name": "HSE06, without phonons or spin–orbit coupling, but for the values that name the coupling", "program": "dft", "known_error": "We have no test on such magnets, and in our tests on 44 magnetic insulators of 3d metals HSE06 missed the measured gap by 0.7 eV on average."}, "notes": ["Whether the gap is direct is judged in the zone of the magnetic cell, which is twice as large as the crystal's primitive cell and folds its bands.", "That is with the moments along c, and is only an estimate, since a magnet's band edges may be other states in the two methods.", "The remaining notes are on the crystal's structure and ground state.", "r²SCAN+rVV10 can choose the wrong magnetic order, or give one to a crystal that really has none."], "structure": {"cell": {"a": 5.495, "b": 6.665, "c": 7.034, "alpha": 115.13, "beta": 98.27, "gamma": 91.19}, "sites": [["Rb", "2i", 0.2493, 0.6513, 0.3665], ["Au", "1a", 0, 0, 0], ["Br", "2i", 0.2939, 0.6857, 0.8999], ["Cl", "2i", 0.1953, 0.1446, 0.3699]], "relaxed_in": "r²SCAN+rVV10", "starting_structure": "a calculated one from the Alexandria database"}, "values": {"band_gap_eV": 1.56, "gap_type": "indirect", "least_direct_gap_eV": 1.6, "band_gap_with_spin_orbit_eV": 1.55, "sizes_of_the_largest_moments_within_atomic_spheres_μB": {"Au": 0.41, "Br": 0.11}}, "ground_state": {"method": "r²SCAN+rVV10", "program": "dft", "energy_above_hull_meV_per_atom": 59, "band_gap_eV": 0.71, "band_gap_with_spin_orbit_eV": 0.7, "magnetic_order": "antiferromagnetic"}, "notes_on_the_results": {"notes": ["The gap with spin–orbit coupling is HSE06's, less the 0.01 eV that the coupling takes from the gap in r²SCAN+rVV10 on this structure."]}, "run_times": {"this_property": ["HSE06 single point with band energies (14 atoms, 18 k-points, bands at 12 k-points, spin-polarised): 71 s on 16 vCPUs (Intel Xeon)."]}}